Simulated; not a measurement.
{"formula": "BaPdRuO6", "space_group": "P312", "property": "magnetocrystalline anisotropy and orbital moments", "method": {"name": "r²SCAN with spin–orbit coupling, by second variation with a local stand-in for r²SCAN's exchange–correlation kernel in the spins' response", "program": "dft", "known_error": "On 20 ferromagnetic metals in our tests, given their measured structures and orders, it had the measured easy direction for 15 and the anisotropy constant within a factor of two for 10, but another order can reverse its sign."}, "notes": ["These values belong to the calculated collinear order, which may well not be the real one, and another order would have others.", "The finest k-mesh has 2,304 points, with 83 empty bands and a smearing of 0.1 eV.", "The remaining notes are on the crystal's structure and ground state.", "Without a U, r²SCAN can turn an insulating oxide or halide with moments into a metal.", "r²SCAN can give a metal moments that are too large, or that the real one lacks, and can choose the wrong order."], "caution": "The crystal's structure or ground state is in some doubt; see the notes after the results.", "structure": {"cell": {"a": 5.226, "c": 5.678}, "sites": [["Ba", "1a", 0, 0, 0], ["Pd", "1d", "1/3", "2/3", 0.5], ["Ru", "1f", "2/3", "1/3", 0.5], ["O", "6l", 0.3882, 0.0092, 0.6896]], "relaxed_in": "r²SCAN", "starting_structure": "a calculated one from the Alexandria database"}, "values": {"anisotropy_constant_MJ_per_m3": null}, "ground_state": {"method": "r²SCAN", "program": "dft", "energy_above_hull_meV_per_atom": 43, "magnetic_order": "ferromagnetic"}, "notes_on_the_results": {"notes": ["None of the figures below is given as a value, since it is an oxide or a halide that comes out as a metal, which is often false and then spoils the anisotropy.", "Spin–orbit coupling is added to the collinear state by second variation. In r²SCAN the spin moments within atomic spheres are Ru 1.04; O 0.13, 0.08 and 0.05 μB. The net spin moment gives μ₀M = 0.17 T.", "The easiest direction comes out as c. Spins along [120] cost 0.255 meV per magnetic atom more, and along a, the hardest, 3.257. The barrier between the first two is K = 0.305 MJ/m³, to within about 0.133 from the k-points and their smearing. The order has less symmetry than the crystal, and these directions are for one of its domains.", "Orbital moments within atomic spheres, in second variation, with the spins along c and then along [120], and positive where parallel to the atom's spin: Pd 0.002 and 0.007; Ru −0.047 and −0.051 μB.", "The remaining notes are on the crystal's structure and ground state.", "A distortion to a lower symmetry strains the crystal by up to 1.0% and shifts atoms by up to 0.03 Å, which is averaged out in the structure that is given.", "The ground state leaves out spin–orbit coupling, which is strong on Ru, and can change or remove the moments, and with them the order and any gap."]}, "run_times": {"this_property": ["r²SCAN single point with force-theorem magnetic anisotropy, 2 runs (9 atoms, 288 k-points, spin-polarised): 57 s and 3.9 min (2,304-point k-mesh for the non-self-consistent bands) on 16 vCPUs (AMD EPYC).", "pymatgen, Ewald sums of magnetic dipoles: 1 s on 4 vCPUs (AMD EPYC).", "Together these used 77 vCPU-minutes."]}}